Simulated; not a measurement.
{"formula": "C7H8BNO2", "space_group": "P2_12_12_1", "property": "electric field gradients and quadrupole couplings", "method": {"name": "r²SCAN+rVV10", "program": "dft", "known_error": "In our tests on 74 crystals, 83 quadrupole couplings of various elements lay typically 10% from the measured ones, and within 25% four times in five, though small ones can be far off."}, "notes": ["The gradients are for atoms at rest. Vzz is the tensor's principal value of largest size. A coupling is the size of eQVzz/h, for the isotope's tabulated quadrupole moment Q (Stone, IAEA, INDC(NDS)-0833, 2021). A site's number counts its element's sites in the structure's order.", "Our tests had no ²H, and no ¹⁴N in a molecule. Where water or a CH₃, NH₃ or NH₄ group turns, a measured coupling is an average, and can be far smaller.", "The remaining notes are on the crystal's structure and ground state.", "The gap in r²SCAN+rVV10 is typically 20 to 30% too narrow, by our tests."], "caution": "Some of these results are doubtful; see the notes after them.", "values": {"sites": {"C1": {"Vzz_1e21_V_per_m2": 4.2, "asymmetry": 0.57}, "C2": {"Vzz_1e21_V_per_m2": 4.33, "asymmetry": 0.04}, "C3": {"Vzz_1e21_V_per_m2": -3.18, "asymmetry": 0.91}, "C4": {"Vzz_1e21_V_per_m2": 3.61, "asymmetry": 0.14}, "C5": {"Vzz_1e21_V_per_m2": -3.22, "asymmetry": 0.92}, "C6": {"Vzz_1e21_V_per_m2": 3.34, "asymmetry": 0.12}, "C7": {"Vzz_1e21_V_per_m2": 3.52, "asymmetry": 0.16}, "H1": {"Vzz_1e21_V_per_m2": 2.81, "asymmetry": 0.04, "isotope": "2H", "quadrupole_coupling_size_MHz": 0.195, "highest_NQR_line_MHz": 0.148}, "H2": {"Vzz_1e21_V_per_m2": 2.73, "asymmetry": 0.05, "isotope": "2H", "quadrupole_coupling_size_MHz": 0.188, "highest_NQR_line_MHz": 0.144}, "H3": {"Vzz_1e21_V_per_m2": 2.79, "asymmetry": 0.07, "isotope": "2H", "quadrupole_coupling_size_MHz": 0.193, "highest_NQR_line_MHz": 0.148}, "H4": {"Vzz_1e21_V_per_m2": 2.7, "asymmetry": 0.04, "isotope": "2H", "quadrupole_coupling_size_MHz": 0.187, "highest_NQR_line_MHz": 0.142}, "H5": {"Vzz_1e21_V_per_m2": 2.6, "asymmetry": 0.06, "isotope": "2H", "quadrupole_coupling_size_MHz": 0.18, "highest_NQR_line_MHz": 0.137}, "H6": {"Vzz_1e21_V_per_m2": 2.66, "asymmetry": 0.05, "isotope": "2H", "quadrupole_coupling_size_MHz": 0.184, "highest_NQR_line_MHz": 0.14}, "H7": {"Vzz_1e21_V_per_m2": 2.61, "asymmetry": 0.06, "isotope": "2H", "quadrupole_coupling_size_MHz": 0.181, "highest_NQR_line_MHz": 0.138}, "H8": {"Vzz_1e21_V_per_m2": 2.72, "asymmetry": 0.04, "isotope": "2H", "quadrupole_coupling_size_MHz": 0.188, "highest_NQR_line_MHz": 0.143}, "B": {"Vzz_1e21_V_per_m2": -1.19, "asymmetry": 0.72, "Vzz_axis": "at 59° to its shortest bond (to O)", "isotope": "11B", "quadrupole_coupling_size_MHz": 1.17, "highest_NQR_line_MHz": 0.634}, "O1": {"Vzz_1e21_V_per_m2": 15.9, "asymmetry": 0.67, "isotope": "17O", "quadrupole_coupling_size_MHz": 9.85, "highest_NQR_line_MHz": 2.75}, "O2": {"Vzz_1e21_V_per_m2": 16.5, "asymmetry": 0.64, "isotope": "17O", "quadrupole_coupling_size_MHz": 10.2, "highest_NQR_line_MHz": 2.87}, "N": {"Vzz_1e21_V_per_m2": -4.41, "asymmetry": 0.03, "isotope": "14N", "quadrupole_coupling_size_MHz": 2.18, "highest_NQR_line_MHz": 1.65}}}, "structure": {"cell": {"a": 7.558, "b": 7.991, "c": 11.138}, "sites": [["C", "4a", 0.0155, 0.1005, 0.4554], ["C", "4a", 0.0762, 0.9396, 0.4826], ["C", "4a", 0.104, 0.2314, 0.5111], ["C", "4a", 0.1858, 0.5446, 0.7606], ["C", "4a", 0.2077, 0.9463, 0.1159], ["C", "4a", 0.2127, 0.9153, 0.5645], ["C", "4a", 0.2444, 0.6084, 0.3281], ["H", "4a", 0.0141, 0.8329, 0.4398], ["H", "4a", 0.0426, 0.5598, 0.7696], ["H", "4a", 0.0683, 0.3614, 0.4983], ["H", "4a", 0.1016, 0.9571, 0.181], ["H", "4a", 0.1549, 0.2921, 0.8308], ["H", "4a", 0.2034, 0.5821, 0.4202], ["H", "4a", 0.2511, 0.6601, 0.7908], ["H", "4a", 0.2557, 0.7906, 0.5892], ["B", "4a", 0.148, 0.627, 0.1361], ["O", "4a", 0.096, 0.661, 0.2585], ["O", "4a", 0.2312, 0.5137, 0.6383], ["N", "4a", 0.2399, 0.2092, 0.5871]], "relaxed_in": "r²SCAN+rVV10", "starting_structure": "a measured one from the Crystallography Open Database"}, "ground_state": {"method": "r²SCAN+rVV10", "program": "dft", "energy_above_hull_meV_per_atom": 246, "magnetic_order": "none"}, "notes_on_the_results": {"notes": ["By Löwdin's projections, B's p orbital along the axis of Vzz holds 0.72 electrons, and the two across it 0.58 each on average. These counts move charge from anions to cations, so they compare only between sites with like neighbours, and to about 0.03 electron. In our tests an imbalance of under 0.2 electron followed the gradient poorly.", "Where the asymmetry is near 1, Vzz's sign and axis say little."]}, "run_times": {"this_property": ["r²SCAN+rVV10 single point with electric field gradients (76 atoms, 72 k-points): 31 s on 16 vCPUs (AMD EPYC).", "r²SCAN+rVV10 single point (76 atoms, 72 k-points): 48 s on 16 vCPUs (AMD EPYC).", "Together these used 21 vCPU-minutes."]}}